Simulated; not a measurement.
{"formula": "MnNi4Pt5", "space_group": "Pmmm", "property": "magnetic ground state among collinear orders", "method": {"name": "r²SCAN", "program": "dft", "known_error": "On metals of V to Ni other than oxides and halides in our tests, it told rightly whether a magnet has a net moment or is an antiferromagnet in 82 of 96, made strong magnets' net moments 14% too large on average, and gave moments to 13 of 22 that have no magnetic order. Its competing phases and elements may have used any of our builds. Put on one zero, their energies agreed within 0.13 meV per atom in nine of ten, but about one magnetic run in fifty ended in another state."}, "notes": ["The moments are spins alone, and a site's is that within a sphere whose radius is about 0.4 of its atom's shortest bond.", "A label such as Ni1 counts that element's sites, in the structure's order.", "The values with spin–orbit coupling rest on a further run, with no atom moved and the spins started along c. All the others leave it out.", "Moments that are too large can reverse the polarisation's sign, as they do in iron.", "In our tests r²SCAN made most magnetic metals' net moments too large, a few by over half. A weak moment can be several times too large, and even a large one may not be real."], "caution": "Some of these results are doubtful; see the notes after them.", "structure": {"cell": {"a": 2.75, "b": 3.571, "c": 13.681}, "sites": [["Mn", "1a", 0, 0, 0], ["Ni", "2q", 0, 0, 0.2072], ["Ni", "2q", 0, 0, 0.4023], ["Pt", "1h", 0.5, 0.5, 0.5], ["Pt", "2t", 0.5, 0.5, 0.1051], ["Pt", "2t", 0.5, 0.5, 0.303]], "relaxed_in": "r²SCAN", "starting_structure": "a calculated one from the Alexandria database"}, "values": {"magnetic_order": "ferrimagnetic", "kind_of_order_is_decided_in_this_method": false, "net_moment_μB_per_formula_unit": 0.68, "magnetisation_T": 0.059, "site_moments_μB": {"Mn": -3.94, "Ni1": 0.96, "Ni2": 0.96, "Pt1": 0.4, "Pt3": 0.36}, "spin_polarisation_at_fermi_level_percent": -62, "with_spin_orbit": {"sizes_of_spin_moments_μB": {"Mn": 3.92, "Ni": 0.93, "Pt": {"from": 0.01, "to": 0.4}}, "net_spin_moment_μB_per_formula_unit": 0.6}, "without_it_on_the_same_k_points": {"sizes_of_spin_moments_μB": {"Mn": 3.94, "Ni": 0.97, "Pt": {"from": 0.01, "to": 0.41}}, "net_spin_moment_μB_per_formula_unit": 0.74}, "list_of_orders": [{"order": "parallel spins on Mn with Ni1 and Ni2 opposed", "energy_meV_per_magnetic_atom": -1.6}, {"order": "parallel spins", "energy_meV_per_magnetic_atom": 0}, {"order": "spins opposed in all of the Mn–Mn pairs at 2.74 Å, none at 3.59 Å and none at 13.66 Å", "energy_meV_per_magnetic_atom": 4.7}, {"order": "spins opposed in all of the Mn–Mn pairs at 2.74 Å, none at 3.59 Å and half at 13.66 Å", "energy_meV_per_magnetic_atom": 7.6}]}, "ground_state": {"method": "r²SCAN", "program": "dft", "energy_above_hull_meV_per_atom": 32}, "notes_on_the_results": {"notes": ["By their coarse meshes of k-points, the list's energies can be several meV off.", "The polarisation is averaged over about 0.1 eV, and is negative since it favours the minority spin.", "The magnetic order is undecided, since the lowest states are too close to rank with confidence. One of them has a net moment of 9.3 μB per formula unit, and the values are for another. Spins are parallel out to 2.75 Å, and opposed in all of the Mn–Ni1 pairs at 2.83 Å and in none of the Mn–Mn pairs at 3.57 Å.", "This is the lowest state found from 12 collinear starts. The list's distances and energies, per Mn or Ni atom, are from rougher runs with fewer k-points, on the structure relaxed from parallel spins. With the two compared states relaxed and with the full k-points, the best other state whose large spins aren't parallel lies 2.9 meV per Mn or Ni atom higher. The list leaves out further states, from +12.9 up."]}}